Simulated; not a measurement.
{"material": "a (110) superlattice of perovskite SrTiO₃ and BaTiO₃, with 3 and 1 planes of cations in turn, stress-free", "wanted": "its permittivity, soft modes and gap, as a capacitor's dielectric", "series": ["a (hkl) superlattice of perovskite SrTiO₃ and BaTiO₃, with 3 and 1 planes of cations in turn, stress-free: the layers' plane changes", "a (110) superlattice of perovskite SrTiO₃ and BaTiO₃, stress-free: the number of planes of each changes", "a (110) superlattice of perovskite SrTiO₃ and another oxide, with 3 and 1 planes of cations in turn, stress-free: that oxide changes"], "method": "Plane-wave PAW DFT in VASP 6.6.1 (a patched build, r10), at 0 K and without spin, in a neutral periodic cell, Sr₆Ba₂Ti₈O₂₄. It has a cutoff of 600 eV, mostly the GW potentials, a correction for Pulay stress, and 8 k-points, moved a quarter of a step off Γ. The learned potential PET-MAD searched for distortions from 34 shaken starts, and PBEsol relaxed its lowest 2 minima and went on from the lowest. Each functional relaxed the atoms and the lattice itself, and went on downhill wherever a vibration at Γ was unstable, alone or with a strain, whose stiffness was taken from the learned potential. So only distortions with this cell's period were tried. PBEsol then relaxed the cell again from the forms into which a field of 1 MV/cm, in any functional, had switched it while storing under a quarter of its work. The forms that the field gave in r²SCAN+rVV10 and the LDA were also relaxed in their own functional. None ended in another form of this phase that was clearly lower. Force constants are by central differences: along all 117 directions in PBEsol, and along the soft and polar ones (19 in r²SCAN+rVV10 and 15 in the LDA) in the others, with PBEsol's between the rest. Optical permittivities and Born charges are by perturbation theory, which VASP doesn't have for meta-GGAs. So each permittivity that is labelled r²SCAN+rVV10 has that functional's structure and forces, but PBEsol's optical part and Born charges on that structure. For fields of 1 MV/cm, the atoms are relaxed at fixed strain under the field's forces on their zero-field Born charges, with the symmetry that the field leaves. Gaps are on a finer mesh through Γ. A hybrid's is for the r²SCAN+rVV10 structure, as PBEsol's gap there plus the hybrid's change from it on a coarse mesh. The dielectric-dependent hybrid is PBE0 with its share of exact exchange set to 1 over PBEsol's mean optical permittivity there.", "definitions": "Permittivities are relative and at fixed strain, for one domain with classical ions at 0 K, and have no part from moving walls, hopping defects or carriers. a, b and c are the conventional axes of the ideal perovskite structure, as this cell deforms them. Where it shears them, values along a, b and c are along the three perpendicular directions that lie nearest to them. A mean is a third of the trace. A numerical range is for every force constant being 0.1 eV/Å² stiffer or softer, and a permittivity is given as over a value where a direction that carries a dipole is too flat to resolve. The permittivity between two fields is the change in electric displacement over the change in field, each applied to the relaxed cell. An axis's soft mode is the lowest transverse vibration that gives at least a tenth of the ions' permittivity along it, or else the one that gives most. Where several give about a tenth, a slight change in the forces can change which that is. A negative frequency is an imaginary one. A polar distortion is one that allows a polarisation which the ions on their ideal sites wouldn't, and may be only a dopant's off-centring. Shifts are from the nearest ideal sites, less the anions' mean shift. Their polarisation has no part from the electrons, and includes that of the atoms that move around a dopant or vacancy, which isn't ferroelectricity. Space groups hold within 0.012 Å, and coordinations are Hoppe's effective ones. A cell's framework is the bonds of the cations on Ti's sites, up to 1.3 times each one's mean length. The cell counts as its phase while it keeps most of the ideal framework's bonds, gains few others, and keeps roughly its shape, so it may be tilted, distorted, or rebuilt around a dopant.", "known_errors": ["Against measurements, where the first method is judged by marks that were set beforehand. In these checks alone, a cell with any polar distortion counts as having a 1/ε of 0, since none of the measured crystals is ferroelectric.", "1/ε of titanates and KTaO₃ at room temperature, in r²SCAN+rVV10, PBEsol and the LDA: 5 values are off by a mean 46%, 61% and 32%, or with signs −43%, −61% and −12% (mark 20%). That misses. Scored again afterwards, with each polar cell's own permittivity: 5 values are off by a mean 36%, 42% and 32%, or with signs −33%, −41% and −12%.", "1/ε of rutile, titanates and BaZrO₃ under 50 K, in r²SCAN+rVV10, PBEsol and the LDA: 6 values are off by a mean 32%, 49% and 31%, or with signs −27%, −49% and −2.7% (mark 20%). That misses.", "1/ε between undoped oxides or their axes, in r²SCAN+rVV10, PBEsol and the LDA: 20 changes are off by 23%, 24% and 26% of their mean size (mark 50%); the sign is right in 20, 20 and 20 of 20 (mark 80%). That passes. Scored again afterwards, with each polar cell's own permittivity: 20 changes are off by 24%, 26% and 26% of their mean size; the sign is right in 20, 19 and 20 of 20.", "Whether a crystal, alloy or strained film is ferroelectric when cold, in r²SCAN+rVV10, PBEsol and the LDA: it's right in 17, 15 and 17 of 19 (mark 80%). That passes.", "SrTiO₃'s permittivity between ±1 MV/cm at room temperature, from a fit that is probably extrapolated, and which of two directions in rutile a field lowers more, in r²SCAN+rVV10, PBEsol and the LDA: 1 value is off by 39%, 54% and 17%, or with signs 39%, 54% and 17% (mark 30%); the sign is right in 1, 1 and 1 of 1 (mark 100%). That misses.", "Undoped oxides' soft modes at room temperature, in r²SCAN+rVV10, PBEsol and the LDA: 11 values are off by a mean 17%, 27% and 15%, or with signs −14%, −27% and −9% (mark 15%). That misses.", "Undoped oxides' lattice constants at room temperature, in r²SCAN+rVV10, PBEsol and the LDA: 12 values are off by a mean 0.2%, 0.3% and 1.2%, or with signs −0.2%, −0.3% and −1.2% (mark 0.5%). That passes.", "Undoped oxides' optical permittivity, which for the first method is PBEsol's on its structure, in r²SCAN+rVV10, PBEsol and the LDA: 7 values are off by a mean 15%, 16% and 15%, or with signs 15%, 16% and 15% (mark 10%). That misses.", "Undoped oxides' gaps, mostly optical ones, in HSE06, the dielectric-dependent hybrid, r²SCAN+rVV10, PBEsol and the LDA: 18 values are off by a mean 8%, 6%, 29%, 42% and 40%, or with signs −2.6%, 3.0%, −29%, −42% and −40% (mark 10%); 11 changes are off by 38%, 20%, 38%, 48% and 43% of their mean size (mark 50%); the sign is right in 10, 11, 10, 9 and 10 of 11 (mark 80%). That passes.", "No superlattice has a check against measurements.", "Undoped SrTiO₃ is slightly ferroelectric here in r²SCAN+rVV10 and PBEsol, but not in the LDA, so a change that undoes this can raise its permittivity. The real crystal isn't polar even when cold, because of its ions' quantum motion, which is left out here.", "A ferroelectric cell's permittivity is that of one frozen domain. So a dopant or strain that makes it more polar can lower it here, and yet raise it at room temperature, by bringing the Curie point nearer. No such permittivity has a check against measurements.", "A finer k-mesh moved a soft mode's force constant by up to 0.1 eV/Å² in rutile, anatase and SrTiO₃, which is about 3% of a permittivity of 100, and 30% of one of 1,000. Equivalent axes can differ by as much. Four cases were repeated whole on finer meshes, which moved their gaps by under 1%.", "In the first 63 repeats in Quantum ESPRESSO, with other potentials, PBEsol's 1/ε differed by a median 3%. Soft crystals differed more: KTaO₃'s permittivity was about 330 here and 2,500 there, and BaO's 109 and 75.", "The learned potential slightly favours polar forms. Of the first 135 cells that were searched again from another seed, two ended lower, by 1 and 4 meV per formula unit. "], "doubts": ["Some of these results are doubtful; see the notes after them."], "static_permittivity_normal_to_the_layers": {"r²SCAN+rVV10": 183, "PBEsol": 174, "LDA": 1840}, "static_permittivity_along_a_b_c": {"r²SCAN+rVV10": [152, 152, 426], "PBEsol": [145, 145, 286], "LDA": [1260, 1260, 900]}, "mean_static_permittivity": {"r²SCAN+rVV10": 243, "PBEsol": 192, "LDA": 1140}, "principal_static_permittivities": {"r²SCAN+rVV10": [101, 183, 445], "PBEsol": [92.5, 174, 308], "LDA": [458, 1120, 1840]}, "optical_permittivity_along_a_b_c": {"PBEsol on the r²SCAN+rVV10 structure": [6.16, 6.16, 6.27], "PBEsol": [6.12, 6.12, 6.21], "LDA": [6.38, 6.38, 6.38]}, "normal to the layers": {"static_permittivity's_numerical_range": {"r²SCAN+rVV10": [171, 196], "PBEsol": [163, 188], "LDA": [1010, "no upper bound"]}, "permittivity_between_fields_of_±1_MV_per_cm": {"r²SCAN+rVV10": 328, "PBEsol": 346, "LDA": 277}, "polarisation_gained_in_each_field_uC_per_cm2": {"r²SCAN+rVV10": [28.92, 28.92], "PBEsol": [30.54, 30.54], "LDA": [24.46, 24.46]}, "energy_stored_in_each_field_J_per_cm3": {"r²SCAN+rVV10": [4.49, 4.49], "PBEsol": [4.54, 4.54], "LDA": [4.7, 4.7]}}, "soft_mode_along_a_b_c_per_cm": {"r²SCAN+rVV10": [98, 98, 73], "PBEsol": [100, 100, 79], "LDA": [31, 31, 44]}, "its_share_of_the_ions'_permittivity": {"r²SCAN+rVV10": [0.12, 0.12, 0.86], "PBEsol": [0.28, 0.28, 0.54], "LDA": [0.48, 0.48, 0.7]}, "the_cell's_lowest_and_highest_optical_vibration_per_cm": {"PBEsol": [28, 819]}, "gap_eV": {"r²SCAN+rVV10": 2.38, "PBEsol": 2.02, "LDA": 1.9, "HSE06": 3.49, "dielectric-dependent hybrid": 3.43}, "dielectric-dependent_hybrid's_share_of_exact_exchange": 0.161, "space_group": {"r²SCAN+rVV10": "Pm, with a polar distortion", "PBEsol": "Pm, with a polar distortion", "LDA": "Pm, with a polar distortion"}, "a_b_c_A": {"r²SCAN+rVV10": [3.928, 3.928, 3.917], "PBEsol": [3.921, 3.921, 3.911], "LDA": [3.879, 3.879, 3.875]}, "angles_deg": {"r²SCAN+rVV10": [90.0, 90.0, 90.1], "PBEsol": [90.1, 89.9, 90.1], "LDA": [90.0, 90.0, 90.1]}, "volume_per_formula_unit_A3": {"r²SCAN+rVV10": 60.42, "PBEsol": 60.13, "LDA": 58.32}, "mean_polar_shift_of_Ti_along_a_b_c_A": {"r²SCAN+rVV10": [-0.066, 0.066, -0.037], "PBEsol": [-0.071, 0.071, -0.048], "LDA": [-0.029, 0.029, -0.026]}, "polarisation_of_the_ions'_shifts_by_formal_charges_uC_per_cm2": {"r²SCAN+rVV10": 14.5, "PBEsol": 16.6, "LDA": 7.3}, "mean_angle_at_the_anions_that_join_octahedra_deg": {"r²SCAN+rVV10": 175.3, "PBEsol": 174.7, "LDA": 175.6}, "saddles_that_it_left": {"LDA": ["Pmm2, with a vibration of 41i per cm, for a gain of 0.34 meV per formula unit", "Pmm2, with a vibration of 21i per cm, for a gain of 0.02 meV per formula unit"]}, "what_explains_them_in_r²SCAN+rVV10": {"by_element": {"Sr": {"mean_bond_A": 2.76, "shortest_bond_A": 2.703, "coordination": 11.9, "largest_shift_A": 0.08, "mean_PBEsol_born_charge_along_a_b_c_e": [2.58, 2.58, 2.56]}, "Ba": {"mean_bond_A": 2.803, "shortest_bond_A": 2.74, "coordination": 12.0, "largest_shift_A": 0.05, "mean_PBEsol_born_charge_along_a_b_c_e": [2.74, 2.74, 2.77]}, "Ti": {"mean_bond_A": 1.952, "shortest_bond_A": 1.882, "coordination": 5.8, "largest_shift_A": 0.11, "mean_PBEsol_born_charge_along_a_b_c_e": [6.87, 6.87, 7.07]}, "O": {"largest_shift_A": 0.06, "mean_PBEsol_born_charge_along_a_b_c_e": [-3.17, -3.17, -3.23]}}, "framework's_bonds": {"ideal": 48, "lost": 0, "new": 0}, "valence_edge": {"over_the_mean_potential_at_the_oxygen_cores_eV": 122.19, "elements'_shares": {"O": 0.99}}, "conduction_edge": {"over_the_mean_potential_at_the_oxygen_cores_eV": 124.58, "elements'_shares": {"Ti": 0.93}}}, "changes": {"from": "perovskite SrTiO₃, stress-free", "1000 over the mean static permittivity": {"r²SCAN+rVV10": 2.6, "PBEsol": 2.1, "LDA": -0.6, "methods_agree_on_the_sign": "no"}, "the gap, in eV": {"r²SCAN+rVV10": 0.0, "PBEsol": -0.1, "LDA": -0.08, "HSE06": 0.0, "dielectric-dependent hybrid": 0.01, "methods_agree_on_the_sign": "too close to tell"}}, "second_code": {"method": "PBEsol in Quantum ESPRESSO 7.5, with PseudoDojo's norm-conserving potentials at 100 Ry, on VASP's PBEsol structure and k-points. It has its own optical permittivity, Born charges and forces, with the ions free only along VASP's responses to fields. A negative inverse means that this structure is unstable there.", "1000_over_each_principal_static_permittivity": {"VASP": [3.2, 5.7, 10.8], "Quantum ESPRESSO": [3.6, 6.1, 11.0]}, "mean_optical_permittivity": {"VASP": 6.15, "Quantum ESPRESSO": 6.08}, "its_pressure_less_VASP's_GPa": -0.3}, "r²SCAN+rVV10_structure": {"cell_A": [[3.932, -3.932, 0.003], [0.003, -0.003, 7.833], [-7.846, -7.846, 0.0]], "fractional_positions": {"Sr": "0.4927 0.9978 0.7500; 0.4927 0.4978 0.7500; 0.9924 0.9980 0.5010; 0.9924 0.4980 0.5010; 0.9924 0.9980 0.9990; 0.9924 0.4980 0.9990", "Ba": "0.4967 0.9992 0.2500; 0.4967 0.4992 0.2500", "Ti": "0.9892 0.2464 0.7500; 0.9892 0.7464 0.7500; 0.4887 0.2470 0.5033; 0.4887 0.7470 0.5033; 0.9896 0.2474 0.2500; 0.9896 0.7474 0.2500; 0.4887 0.2470 0.9967; 0.4887 0.7470 0.9967", "O": "0.0058 0.0020 0.7500; 0.2563 0.2519 0.8735; 0.0058 0.5020 0.7500; 0.2563 0.7519 0.8735; 0.7565 0.2519 0.8742; 0.7565 0.7519 0.8742; 0.5064 0.0018 0.5054; 0.2563 0.2519 0.6265; 0.7565 0.2519 0.6258; 0.5064 0.5018 0.5054; 0.2563 0.7519 0.6265; 0.7565 0.7519 0.6258; 0.0039 0.0015 0.2500; 0.2513 0.2512 0.3792; 0.0039 0.5015 0.2500; 0.2513 0.7512 0.3792; 0.7595 0.2511 0.3771; 0.7595 0.7511 0.3771; 0.5064 0.0018 0.9946; 0.2513 0.2512 0.1208; 0.7595 0.2511 0.1229; 0.5064 0.5018 0.9946; 0.2513 0.7512 0.1208; 0.7595 0.7511 0.1229"}}, "notes_on_the_results": {"doubts": ["In the LDA a vibration that carries a dipole is so soft that the static permittivity normal to the layers is uncertain by more than 20%.", "The functionals differ more than twofold on the static permittivity normal to the layers.", "The functionals differ more than twofold on the polarisation of its ions' shifts, so their static permittivities are for different states.", "In r²SCAN+rVV10, PBEsol and the LDA a field of 1 MV/cm seems to switch the cell to another polarisation or form, so the permittivity between the fields includes that jump, and may not be reversible.", "In r²SCAN+rVV10, PBEsol and the LDA the cell is polar, so its permittivity may be a frozen ferroelectric's, and far from that at room temperature.", "In PBEsol a vibration is so flat that the space group, and the directions of any tilts or polarisation, aren't settled."]}, "run_times": ["a search with the learned potential PET-MAD, 3 runs (20 to 40 atoms): 81 to 287 s each on 16 vCPUs (AMD EPYC).", "PBEsol permittivity and Born charges by perturbation theory in Quantum ESPRESSO (40 atoms): 2,513 s on 32 vCPUs (AMD EPYC).", "PBEsol forces on displaced atoms in Quantum ESPRESSO, 3 runs (40 atoms): 603 to 681 s each on 32 vCPUs (AMD EPYC)."]}